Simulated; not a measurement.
{"series": "Responses to fields and strains: Fluorite oxides with 1 Mg on cation sites and 1 anion vacancy, in a cell of 32 formula units, as a (111) film at -3% strain", "what_changes": "the host", "about": "These values are gathered from the members' own records, and the series may have further members that aren't given here. A pair of members is compared in the methods that have both. The methods disagree on it if two put it in opposite orders, each by more than any stated margin, and it's otherwise too close to tell if one is within that margin. Signs are counted likewise. A percentage is null where the mean size is within the margin. Agreement between methods doesn't show that they're right.", "quantities": [{"quantity": "the polar phase's static permittivity normal to the film", "methods_and_checks": ["DFT, for one domain at 0 K, from structures that the learned potential PET-MAD proposed. Each functional has its own relaxations. Against measurements, the static permittivity of stress-free cells in r²SCAN+rVV10 had errors of −31 to +145% (8 values) in HfO2 and its alloys and −11 to +27% (6 values) in ZrO2 and its alloys."], "members": [{"member": "Hf0.5Zr0.5O2", "r²SCAN+rVV10": 24.0, "r²SCAN": 24.9, "PBEsol": 25.4, "LDA": 23.9}, {"member": "HfO2", "r²SCAN+rVV10": 21.8, "r²SCAN": 22.6, "PBEsol": 23.3, "LDA": 21.9}, {"member": "ZrO2", "r²SCAN+rVV10": 26.2, "r²SCAN": 27.2, "PBEsol": 27.6, "LDA": 25.8}], "agreement": {"margin": 0.3, "all methods": {"on_each_member's_sign": {"agree": 3, "disagree": 0}, "on_each_pair's_order": {"agree": 3, "disagree": 0}}, "r²SCAN against r²SCAN+rVV10": {"on_each_member's_sign": {"agree": 3, "disagree": 0}, "on_each_pair's_order": {"agree": 3, "disagree": 0}, "mean_difference": 0.9, "mean_absolute_difference_as_percent_of_the_mean_size": 3.7, "mean_absolute_difference_in_changes_between_members_as_percent_of_their_mean_size": 4.5}, "PBEsol against r²SCAN+rVV10": {"on_each_member's_sign": {"agree": 3, "disagree": 0}, "on_each_pair's_order": {"agree": 3, "disagree": 0}, "mean_difference": 1.43, "mean_absolute_difference_as_percent_of_the_mean_size": 6.0, "mean_absolute_difference_in_changes_between_members_as_percent_of_their_mean_size": 2.3}, "LDA against r²SCAN+rVV10": {"on_each_member's_sign": {"agree": 3, "disagree": 0}, "on_each_pair's_order": {"agree": 3, "disagree": 0}, "mean_difference": -0.133, "mean_absolute_difference_as_percent_of_the_mean_size": 0.8, "mean_absolute_difference_in_changes_between_members_as_percent_of_their_mean_size": 11.4}}}, {"quantity": "the polar phase's e33, in C/m²", "methods_and_checks": ["DFT, for one domain at 0 K, from structures that the learned potential PET-MAD proposed. Each functional has its own relaxations. Signs are for an axis along the polarisation, as counted from the fluorite structure. This quantity wasn't checked against measurements in HfO2 or ZrO2."], "members": [{"member": "Hf0.5Zr0.5O2", "r²SCAN+rVV10": -2.23, "r²SCAN": -1.95, "PBEsol": -2.13, "LDA": -2.52}, {"member": "HfO2", "r²SCAN+rVV10": -1.93, "r²SCAN": -1.69, "PBEsol": -1.85, "LDA": -2.12}, {"member": "ZrO2", "r²SCAN+rVV10": -2.65, "r²SCAN": -2.31, "PBEsol": -2.52, "LDA": -3.04}], "agreement": {"margin": 0.015, "all methods": {"on_each_member's_sign": {"agree": 3, "disagree": 0}, "on_each_pair's_order": {"agree": 3, "disagree": 0}}, "r²SCAN against r²SCAN+rVV10": {"on_each_member's_sign": {"agree": 3, "disagree": 0}, "on_each_pair's_order": {"agree": 3, "disagree": 0}, "mean_difference": 0.287, "mean_absolute_difference_as_percent_of_the_mean_size": 12.6, "mean_absolute_difference_in_changes_between_members_as_percent_of_their_mean_size": 13.9}, "PBEsol against r²SCAN+rVV10": {"on_each_member's_sign": {"agree": 3, "disagree": 0}, "on_each_pair's_order": {"agree": 3, "disagree": 0}, "mean_difference": 0.103, "mean_absolute_difference_as_percent_of_the_mean_size": 4.6, "mean_absolute_difference_in_changes_between_members_as_percent_of_their_mean_size": 6.9}, "LDA against r²SCAN+rVV10": {"on_each_member's_sign": {"agree": 3, "disagree": 0}, "on_each_pair's_order": {"agree": 3, "disagree": 0}, "mean_difference": -0.29, "mean_absolute_difference_as_percent_of_the_mean_size": 12.8, "mean_absolute_difference_in_changes_between_members_as_percent_of_their_mean_size": 27.8}}}, {"quantity": "the polar phase's d33 with its plane clamped, in pm/V", "methods_and_checks": ["DFT, for one domain at 0 K, from structures that the learned potential PET-MAD proposed. Each functional has its own relaxations. Signs are for an axis along the polarisation, as counted from the fluorite structure. This quantity wasn't checked against measurements in HfO2 or ZrO2."], "members": [{"member": "Hf0.5Zr0.5O2", "r²SCAN+rVV10": -4.34, "r²SCAN": -4.85, "PBEsol": -4.4, "LDA": -3.99}, {"member": "HfO2", "r²SCAN+rVV10": -3.23, "r²SCAN": -3.63, "PBEsol": -3.4, "LDA": -2.94}, {"member": "ZrO2", "r²SCAN+rVV10": -5.15, "r²SCAN": -5.77, "PBEsol": -5.24, "LDA": -4.9}], "agreement": {"margin": 0.05, "all methods": {"on_each_member's_sign": {"agree": 3, "disagree": 0}, "on_each_pair's_order": {"agree": 3, "disagree": 0}}, "r²SCAN against r²SCAN+rVV10": {"on_each_member's_sign": {"agree": 3, "disagree": 0}, "on_each_pair's_order": {"agree": 3, "disagree": 0}, "mean_difference": -0.51, "mean_absolute_difference_as_percent_of_the_mean_size": 12.0, "mean_absolute_difference_in_changes_between_members_as_percent_of_their_mean_size": 11.5}, "PBEsol against r²SCAN+rVV10": {"on_each_member's_sign": {"agree": 3, "disagree": 0}, "on_each_pair's_order": {"agree": 3, "disagree": 0}, "mean_difference": -0.107, "mean_absolute_difference_as_percent_of_the_mean_size": 2.5, "mean_absolute_difference_in_changes_between_members_as_percent_of_their_mean_size": 5.7}, "LDA against r²SCAN+rVV10": {"on_each_member's_sign": {"agree": 3, "disagree": 0}, "on_each_pair's_order": {"agree": 3, "disagree": 0}, "mean_difference": 0.297, "mean_absolute_difference_as_percent_of_the_mean_size": 7.0, "mean_absolute_difference_in_changes_between_members_as_percent_of_their_mean_size": 5.2}}}, {"quantity": "the tetragonal phase's static permittivity normal to the film, with its fourfold axis at about 55° to the film's normal", "methods_and_checks": ["DFT, for one domain at 0 K, from structures that the learned potential PET-MAD proposed. Each functional has its own relaxations. Against measurements, the static permittivity of stress-free cells in r²SCAN+rVV10 had errors of −31 to +145% (8 values) in HfO2 and its alloys and −11 to +27% (6 values) in ZrO2 and its alloys."], "members": [{"member": "Hf0.5Zr0.5O2", "note": "In every method the tetragonal cell has distorted with the cell's own period, and only 4 to 52% of the Hf and Zr that could have eight bonds keep them. That can halve its permittivity.", "r²SCAN+rVV10": 24.0, "r²SCAN": 19.9, "PBEsol": 20.3, "LDA": 30.1}, {"member": "HfO2", "note": "In every method the tetragonal cell has distorted with the cell's own period, and only 0% of the Hf and Zr that could have eight bonds keep them. That can halve its permittivity.", "r²SCAN+rVV10": 15.1, "r²SCAN": 15.0, "PBEsol": 15.6, "LDA": 15.5}], "agreement": {"margin": 0.2, "all methods": {"on_each_member's_sign": {"agree": 2, "disagree": 0}, "on_each_pair's_order": {"agree": 1, "disagree": 0}}, "r²SCAN against r²SCAN+rVV10": {"on_each_member's_sign": {"agree": 2, "disagree": 0}, "on_each_pair's_order": {"agree": 1, "disagree": 0}, "mean_difference": -2.1, "mean_absolute_difference_as_percent_of_the_mean_size": 10.7, "mean_absolute_difference_in_changes_between_members_as_percent_of_their_mean_size": 44.9}, "PBEsol against r²SCAN+rVV10": {"on_each_member's_sign": {"agree": 2, "disagree": 0}, "on_each_pair's_order": {"agree": 1, "disagree": 0}, "mean_difference": -1.6, "mean_absolute_difference_as_percent_of_the_mean_size": 10.7, "mean_absolute_difference_in_changes_between_members_as_percent_of_their_mean_size": 47.2}, "LDA against r²SCAN+rVV10": {"on_each_member's_sign": {"agree": 2, "disagree": 0}, "on_each_pair's_order": {"agree": 1, "disagree": 0}, "mean_difference": 3.25, "mean_absolute_difference_as_percent_of_the_mean_size": 16.6, "mean_absolute_difference_in_changes_between_members_as_percent_of_their_mean_size": 64.0}}}]}